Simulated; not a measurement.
{"formula": "La4GeSi3", "space_group": "Pmm2", "property": "electric field gradients and quadrupole couplings", "method": {"name": "r²SCAN", "program": "dft", "known_error": "In our tests on 74 crystals, none a known magnet or with a U, 83 quadrupole couplings lay typically 10% from the measured ones, but small ones can be far off, and in four salts with nearly degenerate d orbitals Fe's Mössbauer splittings were mostly 1.6 to 3 times too large."}, "notes": ["The gradients are for atoms at rest. Vzz is the tensor's principal value of largest size. A coupling is the size of eQVzz/h, for the isotope's tabulated quadrupole moment Q (Stone, IAEA, INDC(NDS)-0833, 2021). A site's number counts its element's sites in the structure's order.", "The gradients are those of the magnetic state, whose order, uneven filling of the orbitals or slight distortion can give a site a gradient or an asymmetry that the structure's symmetry forbids. Where it makes a site's atoms differ, the largest is given. An NQR line leaves out the hyperfine field of that order, which would split it.", "The remaining notes are on the crystal's structure and ground state.", "r²SCAN can give a metal moments that are too large, or that the real one lacks, and can choose the wrong order."], "caution": "Some of these results are doubtful; see the notes after them.", "structure": {"cell": {"a": 4.03, "b": 4.565, "c": 11.39}, "sites": [["La", "1a", 0, 0, 0], ["La", "1b", 0, 0.5, 0.4975], ["La", "1c", 0.5, 0, 0.2822], ["La", "1d", 0.5, 0.5, 0.7831], ["Ge", "1a", 0, 0, 0.7099], ["Si", "1b", 0, 0.5, 0.2063], ["Si", "1c", 0.5, 0, 0.5704], ["Si", "1d", 0.5, 0.5, 0.0748]], "relaxed_in": "r²SCAN", "starting_structure": "a guess, made by putting other elements into another crystal's structure, and relaxing or resizing it with learned potentials"}, "values": {"sites": {"La1": {"Vzz_1e21_V_per_m2": -3.59, "asymmetry": 0.64, "Vzz_axis": "along a", "isotope": "139La", "quadrupole_coupling_size_MHz": 17.9, "highest_NQR_line_MHz": 3.67}, "La2": {"Vzz_1e21_V_per_m2": -3.98, "asymmetry": 0.6, "Vzz_axis": "along a", "isotope": "139La", "quadrupole_coupling_size_MHz": 19.8, "highest_NQR_line_MHz": 4.09}, "La3": {"Vzz_1e21_V_per_m2": -3.13, "asymmetry": 0.31, "Vzz_axis": "along a", "isotope": "139La", "quadrupole_coupling_size_MHz": 15.6, "highest_NQR_line_MHz": 3.31}, "La4": {"Vzz_1e21_V_per_m2": -3.12, "asymmetry": 0.33, "Vzz_axis": "along a", "isotope": "139La", "quadrupole_coupling_size_MHz": 15.5, "highest_NQR_line_MHz": 3.29}, "Ge": {"Vzz_1e21_V_per_m2": -8.96, "asymmetry": 0.58, "isotope": "73Ge", "quadrupole_coupling_size_MHz": 42.5, "highest_NQR_line_MHz": 6.88}, "Si1": {"Vzz_1e21_V_per_m2": -3.07, "asymmetry": 0.86}, "Si2": {"Vzz_1e21_V_per_m2": -3.69, "asymmetry": 0.66}, "Si3": {"Vzz_1e21_V_per_m2": -3.1, "asymmetry": 0.81}}}, "ground_state": {"method": "r²SCAN", "program": "dft", "energy_above_hull_meV_per_atom": 15, "magnetic_order": "ferrimagnetic"}, "notes_on_the_results": {"notes": ["At Ge, Si1, Si2 and Si3, a coarser mesh of k-points may change the gradient by up to a quarter, or by 0.04 × 10²¹ V/m² where it is small.", "Where the asymmetry is near 1, Vzz's sign and axis say little."]}, "run_times": {"this_property": ["r²SCAN single point with electric field gradients, 2 runs (8 atoms, spin-polarised): 76 s (880 k-points) and 2.4 min (1,820 k-points) on 16 vCPUs (AMD EPYC)."]}}